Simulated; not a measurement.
{"formula": "Na2CeCu2S4", "space_group": "C2/m", "property": "electric field gradients and quadrupole couplings", "method": {"name": "r²SCAN", "program": "dft", "known_error": "In our tests on 74 crystals, 83 quadrupole couplings of various elements lay typically 10% from the measured ones, and within 25% four times in five, though small ones can be far off."}, "notes": ["The gradients are for atoms at rest. Vzz is the tensor's principal value of largest size. A coupling is the size of eQVzz/h, for the isotope's tabulated quadrupole moment Q (Stone, IAEA, INDC(NDS)-0833, 2021). A site's number counts its element's sites in the structure's order.", "Spin–orbit coupling is left out, which can move the gradients at and beside Ce. In our tests it moved some heavy elements' by next to nothing, and Bi's in Bi₂Se₃ by over half.", "The remaining notes are on the crystal's structure and ground state.", "r²SCAN leaves the 4f electron of trivalent Ce at the Fermi level, which can make an insulator a metal. A partly filled 4f shell has several states in r²SCAN, and a calculation can end in one that is up to 0.1 eV per atom above the lowest.", "r²SCAN puts Cu's and Ag's filled d levels too high, so such a compound's gap is typically 0.6 to 1.1 eV too narrow, and can close."], "caution": "The crystal's structure or ground state is in some doubt; see the notes after the results.", "values": {"sites": {"Na": {"Vzz_1e21_V_per_m2": 0.55, "asymmetry": 0.33, "isotope": "23Na", "quadrupole_coupling_size_MHz": 1.38, "highest_NQR_line_MHz": 0.703}, "Ce": {"Vzz_1e21_V_per_m2": null}, "Cu": {"Vzz_1e21_V_per_m2": 1.2, "asymmetry": 0.57, "Vzz_axis": "along a", "isotope": "63Cu", "quadrupole_coupling_size_MHz": 6.37, "highest_NQR_line_MHz": 3.35}, "S1": {"Vzz_1e21_V_per_m2": -5.15, "asymmetry": 0.29, "isotope": "33S", "quadrupole_coupling_size_MHz": 8.64, "highest_NQR_line_MHz": 4.38}, "S2": {"Vzz_1e21_V_per_m2": 4.26, "asymmetry": 0.14, "isotope": "33S", "quadrupole_coupling_size_MHz": 7.14, "highest_NQR_line_MHz": 3.58}}}, "structure": {"cell": {"a": 14.146, "b": 3.88, "c": 7.261, "beta": 114.24}, "sites": [["Na", "4i", 0.1347, 0, 0.5657], ["Ce", "2a", 0, 0, 0], ["Cu", "4i", 0.318, 0, 0.012], ["S", "4i", 0.2115, 0, 0.1949], ["S", "4i", 0.4862, 0, 0.2536]], "relaxed_in": "r²SCAN", "starting_structure": "a calculated one from the Alexandria database"}, "ground_state": {"method": "r²SCAN", "program": "dft", "energy_above_hull_meV_per_atom": 1, "magnetic_order": "none"}, "notes_on_the_results": {"notes": ["In 10²¹ V/m², Vzz comes out as +6.08 (asymmetry 0.31) at Ce. That isn't given as a value, since the f shell may be partly filled, and this calculation can't be relied on for which of its orbitals are filled.", "By Löwdin's projections, Cu's d orbitals hold 9.76 electrons, and dxy + dx²−y² − (dxz + dyz)/2 − dz² is +0.03, with z along the axis of Vzz. These counts move charge from anions to cations, so they compare only between sites with like neighbours, and to about 0.03 electron. A positive imbalance makes Vzz more positive, but uneven p orbitals, which aren't counted, often outweigh it.", "The remaining notes are on the crystal's structure and ground state.", "Its Ce comes out tetravalent, with no moment, which is doubtful in a compound without N, O, F or Cl: in our tests Ce was trivalent in all 30 such compounds that had a gap and a measured structure, though most of their formulas ask for that. So the real crystal, if it exists, may have moments on Ce, and then a narrower gap or none, whatever the method's usual error."]}, "run_times": {"this_property": ["r²SCAN single point with electric field gradients (9 atoms, 200 k-points): 41 s on 4 vCPUs (Intel Xeon).", "r²SCAN single point (9 atoms, 200 k-points): 47 s on 4 vCPUs (Intel Xeon).", "Together these used 5.9 vCPU-minutes."]}}